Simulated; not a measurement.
{"formula": "EuCuSn2", "space_group": "Cmcm", "property": "altermagnetism and spin splitting", "method": {"name": "r²SCAN", "program": "dft", "known_error": "Its classing of a given order agreed with a second analysis for all 137 antiferromagnets in our tests, so it is as sure as the calculated order and structure."}, "notes": ["These values belong to the calculated collinear order, which may well not be the real one, and another order would have others.", "The values leave out spin–orbit coupling.", "The remaining notes are on the crystal's structure and ground state.", "r²SCAN puts Eu's filled 4f levels too high, which narrows the gap of a compound of divalent Eu or closes it, and its volume can be 5% too small.", "r²SCAN can choose the wrong magnetic order in a metal."], "caution": "The crystal's structure or ground state is in some doubt; see the notes after the results.", "values": {"is_altermagnet": false, "largest_spin_moment_within_a_sphere_μB": 6.88}, "structure": {"cell": {"a": 4.503, "b": 19.188, "c": 4.522}, "sites": [["Eu", "4c", 0, 0.108, 0.25], ["Cu", "4c", 0, 0.3249, 0.25], ["Sn", "4c", 0, 0.4567, 0.25], ["Sn", "4c", 0, 0.7491, 0.25]], "relaxed_in": "r²SCAN", "starting_structure": "a calculated one from the Materials Project"}, "ground_state": {"method": "r²SCAN", "program": "dft", "energy_above_hull_meV_per_atom": 0, "magnetic_order": "antiferromagnetic"}, "notes_on_the_results": {"notes": ["In the calculated order, spins are opposed in all of the Eu–Eu pairs at 4.50 Å and in all at 4.52 Å. The real crystal's pattern can be another.", "It isn't an altermagnet, since a translation takes one spin's atoms to the other's, which makes the two spins' bands the same at every k-point. None of the orders that were searched is one.", "The remaining notes are on the crystal's structure and ground state.", "Spin–orbit coupling takes the ground state's density of states at the Fermi level from 0.46 to 0.66 per eV per atom. So large a change may come from a sharp peak, and is then unreliable."]}}